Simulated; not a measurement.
{"material": "amorphous SiO₂/largely crystalline HfO₂ with an oxide layer of 50% In and 50% Sr", "family": "dipole layers between amorphous silica and largely crystalline hafnia", "design": {"dopant": "Sr", "codopant": "In", "share": 50}, "added_cations_1e14_per_cm2": {"In": 3.63, "Sr": 3.63}, "method": "Learned potentials made this structure. NEP89 quenched the two films, and PET-MAD relaxed them, and then, with every mass set to 25 u, melted the middle of the stack at 5000 K, held it at 3200 K for 4.5 ps, cooled it to 1400 K in 9 ps and then to 100 K, and relaxed it. r²SCAN at 500 eV (PAW, Γ point, dipole correction) then relaxed it for up to 12 steps, towards 0.12 eV/Å. Atoms tagged 0 stayed where the potentials put them, and those tagged 2 moved as one body. The undoped stacks' and crystalline oxides' values were calculated beforehand in the DFT code, with the same PAW files. A threshold shift is the vacuum step of a blank, which is the same stack with a layer of HfO₂, less this stack's.", "check_against_measurements": "This method missed its check: for six elements, differences between mean shifts were 0.32 V off, where 0.25 was allowed and predicting no change gives 0.44. That supports a large change's direction, and not its size. The other quantities are unchecked. No measured shift was compared for In. Measured with Sr alone, in other stacks: the most negative of five caps of unknown dose (Kirsch et al., Applied Physics Letters, 2008), whose shifts were 0.25 to 0.6 V in size (Sivasubramani et al., VLSI Symposium 2007).", "limits": "There is no silicon channel, gate metal or fixed charge, and the layer was put at the interface by hand. The potentials have no explicit long-range electrostatics. PET-MAD's energies favour large dipoles more than r²SCAN's do, so it probably exaggerates differences between layers. The slab's free faces can set its gap. The melt's height is fixed by an assumed volume for each oxide, which the added thickness mostly repeats.", "note": "This is one small glass. Its step scatters from glass to glass by 0.6 to 1.2 V, depending on the layer, so only the mean of many is a prediction. A state's shares are as the DFT code divides it among the atoms, and another division would give other shares.", "zero_of_the_shifts": "The blank only adds HfO₂ to HfO₂, which should shift nothing, yet its vacuum step lies 0.26 ± 0.05 V from that of the stack with no layer, for an unknown cause. So the zero of these shifts is unsure by about that much, and those from the blank were mostly more negative than the measured ones.", "threshold_shift_of_all_cells_V": {"mean": -0.814, "standard_error": 0.07, "cells": 127, "mean_from_the_stack_with_no_layer": -0.549}, "r2SCAN": {"vacuum_step_hafnia_less_silica_eV": -0.945, "slab_gap_eV": 3.652, "highest_filled_state_shares": {"O": 0.95, "Si": 0.0, "Hf": 0.03, "Sr": 0.01, "In": 0.01}, "lowest_empty_state_shares": {"O": 0.57, "Si": 0.08, "Hf": 0.04, "Sr": 0.04, "In": 0.28}, "threshold_shift_V": -0.643, "largest_force_left_eV_per_angstrom": 0.112, "dopants": {"In": {"effective_coordination_number": 4.51, "oxygen_bond_angstrom": 2.117, "share_of_its_oxygens_on_Si": 0.38, "share_of_its_oxygens_on_Hf": 0.56}, "Sr": {"effective_coordination_number": 5.64, "oxygen_bond_angstrom": 2.591, "share_of_its_oxygens_on_Si": 0.32, "share_of_its_oxygens_on_Hf": 0.68}}, "Si_O_Si_bridges": 44, "oxygens_on_one_Si": 8, "O_O_bonds": 0}, "structure_from_the_learned_potentials": {"cell_angstrom": [10.5, 10.5, 29.0], "elements": "O Si O O Si O O O O O O O Si Si O O Si Si O O Si O O O O O O Si Si O Si Si O Si Si Si O Si O O O Si Si O O O O O Si Si O O Si Si O O O O O O Si O O O O Si O O O O Si O O O O Hf O O Hf O O O O O O O Hf O O O O O O Hf O O O O Hf O O O Hf Hf O O Hf Hf O O O O O O O O Hf O Hf O Hf Hf O Hf O Hf O Hf O Hf Hf O Hf O O Hf O Hf Hf O O Hf O Hf Sr O In O Sr O In O Sr O In O O O Sr O In O", "tags": "111010100010011100000100100111111011000101011111000100100001010010110010122222112211112221212122112212111122211111121222122221212111212122211211111111111111111111", "positions_angstrom": [[10.256, 4.268, 9.842], [1.548, 7.493, 11.835], [0.165, 0.938, 10.595], [10.174, 3.996, 5.205], [6.668, 1.724, 11.793], [6.128, 1.006, 5.683], [5.95, 1.524, 10.336], [4.032, 7.667, 8.306], [0.287, 7.834, 7.521], [8.171, 8.088, 7.87], [6.29, 0.468, 12.724], [9.475, 1.37, 5.596], [5.433, 10.312, 6.577], [3.438, 3.84, 9.452], [9.828, 8.299, 9.803], [8.617, 9.908, 11.353], [9.619, 8.668, 8.27], [2.504, 10.096, 6.838], [2.319, 4.42, 5.583], [2.261, 8.677, 6.036], [0.765, 8.012, 5.976], [6.813, 6.998, 9.908], [1.303, 0.606, 6.466], [10.314, 9.224, 5.365], [8.426, 7.267, 11.887], [5.412, 8.695, 6.259], [7.575, 3.194, 5.507], [2.488, 3.082, 12.896], [6.327, 9.42, 13.31], [2.328, 4.827, 10.11], [6.83, 7.013, 11.519], [9.074, 0.839, 10.639], [0.712, 6.047, 11.733], [4.936, 7.294, 7.002], [5.177, 4.315, 11.798], [0.942, 4.675, 10.876], [6.409, 2.52, 7.809], [6.594, 1.3, 8.87], [6.242, 6.45, 7.449], [3.042, 2.312, 9.564], [8.523, 5.543, 8.429], [9.381, 8.486, 11.343], [10.264, 0.127, 6.25], [8.183, 1.08, 9.289], [1.112, 3.532, 12.044], [5.129, 9.48, 14.388], [4.849, 4.219, 10.214], [6.099, 8.3, 12.169], [9.132, 2.937, 5.913], [0.816, 5.0, 5.837], [6.099, 10.469, 8.06], [2.2, 7.693, 10.325], [6.217, 2.586, 6.184], [9.75, 4.507, 8.302], [1.996, 3.333, 14.413], [9.269, 3.171, 7.517], [0.504, 5.069, 7.435], [4.152, 6.164, 6.125], [0.719, 6.55, 5.273], [3.688, 9.7, 10.574], [3.755, 4.588, 6.356], [3.741, 4.089, 12.567], [2.544, 9.824, 8.431], [3.454, 4.271, 7.92], [0.299, 8.567, 12.112], [7.463, 6.754, 8.442], [6.115, 3.116, 12.375], [8.324, 1.87, 11.727], [3.888, 0.28, 6.436], [4.923, 3.544, 5.857], [3.21, 8.637, 9.429], [9.679, 10.195, 7.712], [1.457, 0.793, 19.673], [2.723, 2.47, 21.775], [10.497, 2.462, 21.97], [4.127, 7.712, 22.265], [2.755, 0.713, 23.726], [8.007, 0.714, 23.727], [5.052, 4.157, 17.76], [7.676, 9.332, 14.234], [10.491, 5.958, 21.974], [8.001, 4.213, 23.741], [1.266, 5.942, 18.249], [2.641, 1.488, 12.575], [1.176, 8.901, 18.534], [6.302, 9.943, 17.382], [9.374, 4.209, 22.266], [2.751, 4.21, 23.736], [0.316, 0.707, 23.785], [9.038, 2.782, 18.051], [2.714, 5.956, 21.778], [3.813, 2.316, 18.142], [7.964, 5.956, 21.78], [7.718, 2.462, 19.611], [7.974, 2.472, 21.78], [10.498, 9.457, 21.966], [6.638, 7.74, 19.386], [4.384, 6.109, 18.237], [1.465, 2.461, 23.358], [8.004, 7.71, 23.731], [3.522, 7.7, 20.144], [5.562, 7.716, 23.795], [5.283, 7.921, 17.931], [2.663, 2.427, 16.229], [8.844, 9.17, 17.794], [9.135, 4.194, 20.185], [4.127, 4.213, 22.265], [6.716, 2.464, 23.362], [5.244, 9.461, 21.974], [1.302, 2.867, 17.84], [9.074, 0.71, 20.026], [6.458, 4.54, 16.44], [9.13, 7.741, 20.134], [3.924, 4.19, 20.026], [3.943, 0.744, 20.166], [0.312, 7.71, 23.79], [0.024, 4.289, 18.616], [5.567, 0.713, 23.788], [9.379, 7.708, 22.262], [5.56, 4.213, 23.794], [7.961, 9.506, 19.599], [4.133, 0.715, 22.262], [2.752, 7.709, 23.733], [6.711, 5.962, 23.366], [5.248, 2.465, 21.972], [8.002, 3.371, 16.364], [5.24, 5.964, 21.979], [2.574, 9.573, 19.677], [2.721, 9.46, 21.777], [2.81, 5.84, 19.623], [7.814, 5.973, 19.695], [6.41, 2.333, 17.905], [1.464, 9.457, 23.358], [4.196, 1.184, 15.829], [7.973, 9.46, 21.778], [2.478, 2.477, 19.685], [0.31, 4.208, 23.792], [9.384, 0.709, 22.26], [6.714, 9.461, 23.36], [6.367, 7.385, 16.464], [6.667, 4.366, 19.429], [1.46, 5.957, 23.362], [6.608, 0.627, 19.821], [5.133, 0.75, 18.451], [2.792, 9.962, 14.253], [1.259, 0.992, 15.63], [8.128, 8.187, 15.919], [2.357, 7.566, 13.196], [10.094, 2.028, 14.033], [9.578, 3.998, 15.376], [6.136, 0.504, 15.522], [7.786, 1.715, 15.308], [0.842, 5.751, 14.692], [6.052, 5.681, 12.059], [10.314, 7.53, 17.978], [3.583, 4.198, 16.454], [3.947, 9.518, 18.167], [1.367, 4.185, 20.08], [0.019, 0.584, 17.762], [9.05, 5.764, 18.137], [2.29, 0.768, 10.574], [10.028, 7.433, 15.87]]}, "structure_after_r2SCAN": {"cell_angstrom": [10.5, 10.5, 29.0], "elements": "O Si O O Si O O O O O O O Si Si O O Si Si O O Si O O O O O O Si Si O Si Si O Si Si Si O Si O O O Si Si O O O O O Si Si O O Si Si O O O O O O Si O O O O Si O O O O Si O O O O Hf O O Hf O O O O O O O Hf O O O O O O Hf O O O O Hf O O O Hf Hf O O Hf Hf O O O O O O O O Hf O Hf O Hf Hf O Hf O Hf O Hf O Hf Hf O Hf O O Hf O Hf Hf O O Hf O Hf Sr O In O Sr O In O Sr O In O O O Sr O In O", "tags": "111010100010011100000100100111111011000101011111000100100001010010110010122222112211112221212122112212111122211111121222122221212111212122211211111111111111111111", "positions_angstrom": [[10.262, 4.262, 9.819], [1.532, 7.468, 11.82], [0.18, 0.944, 10.546], [10.174, 3.996, 5.205], [6.699, 1.811, 11.751], [6.128, 1.006, 5.683], [5.955, 1.59, 10.316], [4.032, 7.667, 8.306], [0.287, 7.834, 7.521], [8.171, 8.088, 7.87], [6.258, 0.573, 12.671], [9.475, 1.37, 5.596], [5.433, 10.312, 6.577], [3.481, 3.896, 9.458], [9.824, 8.301, 9.804], [8.635, 9.937, 11.332], [9.619, 8.668, 8.27], [2.504, 10.096, 6.838], [2.319, 4.42, 5.583], [2.261, 8.677, 6.036], [0.765, 8.012, 5.976], [6.809, 7.004, 9.892], [1.303, 0.606, 6.466], [10.314, 9.224, 5.365], [8.396, 7.322, 11.893], [5.412, 8.695, 6.259], [7.575, 3.194, 5.507], [2.511, 3.076, 12.741], [6.281, 9.501, 13.19], [2.363, 4.905, 10.068], [6.812, 7.078, 11.496], [9.09, 0.852, 10.602], [0.693, 6.043, 11.671], [4.936, 7.294, 7.002], [5.212, 4.391, 11.766], [0.968, 4.7, 10.804], [6.409, 2.52, 7.809], [6.594, 1.3, 8.87], [6.242, 6.45, 7.449], [3.106, 2.37, 9.634], [8.523, 5.543, 8.429], [9.385, 8.509, 11.344], [10.264, 0.127, 6.25], [8.178, 1.068, 9.265], [1.16, 3.477, 11.864], [5.106, 9.554, 14.29], [4.9, 4.317, 10.178], [6.06, 8.401, 12.038], [9.132, 2.937, 5.913], [0.816, 5.0, 5.837], [6.099, 10.469, 8.06], [2.186, 7.711, 10.313], [6.217, 2.586, 6.184], [9.75, 4.507, 8.302], [1.933, 3.364, 14.212], [9.269, 3.171, 7.517], [0.504, 5.069, 7.435], [4.152, 6.164, 6.125], [0.719, 6.55, 5.273], [3.717, 9.697, 10.552], [3.755, 4.588, 6.356], [3.773, 4.086, 12.494], [2.544, 9.824, 8.431], [3.454, 4.271, 7.92], [0.308, 8.568, 12.108], [7.463, 6.754, 8.442], [6.2, 3.225, 12.321], [8.353, 1.91, 11.671], [3.888, 0.28, 6.436], [4.923, 3.544, 5.857], [3.215, 8.632, 9.428], [9.679, 10.195, 7.712], [1.336, 0.942, 19.264], [2.558, 2.632, 21.361], [10.332, 2.623, 21.556], [3.962, 7.873, 21.851], [2.59, 0.874, 23.312], [7.842, 0.875, 23.312], [4.963, 4.347, 17.301], [7.651, 9.429, 14.072], [10.326, 6.12, 21.56], [7.836, 4.374, 23.326], [1.174, 6.045, 17.743], [2.695, 1.48, 12.491], [1.113, 9.031, 18.114], [6.32, 10.039, 17.267], [9.209, 4.37, 21.851], [2.586, 4.372, 23.321], [0.151, 0.868, 23.37], [8.931, 2.89, 17.714], [2.549, 6.117, 21.364], [3.733, 2.573, 17.834], [7.799, 6.118, 21.366], [7.572, 2.607, 19.23], [7.808, 2.634, 21.365], [10.332, 9.618, 21.552], [6.477, 7.87, 19.074], [4.254, 6.263, 17.811], [1.299, 2.622, 22.943], [7.838, 7.871, 23.316], [3.399, 7.853, 19.72], [5.397, 7.878, 23.381], [5.188, 8.071, 17.58], [2.629, 2.482, 15.971], [8.764, 9.283, 17.415], [8.981, 4.368, 19.771], [3.962, 4.374, 21.85], [6.55, 2.626, 22.948], [5.078, 9.622, 21.559], [1.198, 2.984, 17.45], [8.908, 0.85, 19.592], [6.326, 4.637, 15.936], [9.003, 7.88, 19.702], [3.764, 4.38, 19.666], [3.792, 0.906, 19.75], [0.147, 7.871, 23.376], [-0.132, 4.414, 18.169], [5.402, 0.874, 23.373], [9.214, 7.869, 21.848], [5.395, 4.374, 23.38], [7.741, 9.69, 19.133], [3.968, 0.876, 21.847], [2.586, 7.871, 23.318], [6.546, 6.123, 22.951], [5.083, 2.627, 21.558], [7.93, 3.516, 16.033], [5.075, 6.126, 21.565], [2.473, 9.727, 19.266], [2.556, 9.621, 21.363], [2.676, 5.991, 19.203], [7.676, 6.122, 19.294], [6.338, 2.463, 17.473], [1.298, 9.618, 22.943], [4.293, 1.291, 15.745], [7.808, 9.621, 21.364], [2.317, 2.651, 19.304], [0.144, 4.37, 23.377], [9.219, 0.87, 21.846], [6.548, 9.623, 22.945], [6.336, 7.485, 16.189], [6.511, 4.536, 18.957], [1.294, 6.118, 22.947], [6.427, 0.856, 19.492], [4.984, 0.936, 18.066], [2.757, 9.93, 14.118], [1.305, 1.025, 15.37], [8.16, 8.108, 15.593], [2.384, 7.523, 13.157], [10.126, 2.195, 13.799], [9.645, 4.113, 15.298], [6.238, 0.588, 15.343], [7.838, 1.843, 14.997], [1.274, 5.804, 14.953], [6.022, 5.778, 12.079], [10.203, 7.666, 17.704], [3.396, 4.38, 16.072], [3.845, 9.684, 17.739], [1.199, 4.362, 19.649], [-0.122, 0.7, 17.398], [8.902, 5.898, 17.722], [2.307, 0.763, 10.5], [10.094, 7.522, 15.579]]}, "run_times": ["melt and quench of 2 cells with the learned potential PET-MAD, 64 runs (162 atoms): 3,182 to 5,678 s each on 4 vCPUs (AMD EPYC, Intel Xeon).", "r²SCAN relaxation, 128 runs (162 atoms): 132 to 921 s each on 16 vCPUs (AMD EPYC, Intel Xeon).", "HSE06 single point, 4 runs (162 atoms): 503 to 770 s each on 16 vCPUs (AMD EPYC)."]}